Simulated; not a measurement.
{"formula": "Rb2LiMnH6", "space_group": "P-3m1", "property": "refractive index and optical absorption", "method": {"name": "r²SCAN by independent particles, moved to HSE06's gap, without excitons, local fields, phonons or spin–orbit coupling", "program": "dft", "known_error": "We have no test on magnets, and in our tests on 54 other crystals with direct gaps over 1.2 eV, it missed the refractive index measured below the gap by 3% on average."}, "notes": ["The onsets share the error of HSE06's gap. In our tests on 44 magnetic insulators of 3d metals, HSE06 missed the measured gap, mostly an edge of absorption, by 0.7 eV on average, and was usually too wide.", "The remaining notes are on the crystal's structure and ground state.", "r²SCAN can choose the wrong magnetic order, or give one to a crystal that really has none."], "caution": "Some of these results are doubtful; see the notes after them.", "structure": {"cell": {"a": 5.906, "c": 4.868}, "sites": [["Rb", "2d", "1/3", "2/3", 0.2514], ["Li", "1a", 0, 0, 0], ["Mn", "1b", 0, 0, 0.5], ["H", "6i", 0.1313, 0.8687, 0.7036]], "relaxed_in": "r²SCAN", "starting_structure": "a calculated one, made by putting other elements into a structure from the Materials Project or the Crystallography Open Database and relaxing it with the learned potential PET-OMat"}, "values": {"refractive_index_at_long_wavelengths": 1.66, "electronic_permittivity": 2.77, "refractive_index_at_589_nm": 1.69, "refractive_index_at_589_nm_by_polarisation": {"across c": 1.68, "along c": 1.71}, "birefringence_at_long_wavelengths": 0.03, "birefringence_at_589_nm": 0.032, "abbe_number": 27, "onset_of_direct_absorption_at_1_per_μm_eV": 2.96, "onset_above_band_gap_eV": 0.11, "onset_of_direct_absorption_at_10_per_μm_eV": 5.93, "direct_absorption_at_589_nm_per_μm": 0, "efficiency_of_an_ideal_solar_cell_0.5_μm_thick_by_direct_absorption_percent": 2.8}, "ground_state": {"method": "r²SCAN", "program": "dft", "energy_above_hull_meV_per_atom": 0, "magnetic_order": "ferromagnetic", "kind_of_order_is_decided_in_this_method": false}, "notes_on_the_results": {"notes": ["Every transition is moved up by 2.05 eV, which makes the least direct gap 2.91 eV, as in HSE06. The band gap in HSE06 is 2.85 eV, and without phonons nothing is absorbed between the two.", "The transition across r²SCAN's least direct gap, at L, is forbidden or nearly so: its Kane energy 2|p|²/m is under 0.01 eV. The first transition at that point whose mean Kane energy is 1 eV or more lies 3.03 eV higher.", "Some polarisation reaches 1 per μm at 2.95 eV, but from 3.38 to 4.90 eV none does, and only at 5.89 eV do they all. By axis, it is first reached at 2.95 eV across c and 5.89 eV along c. In between, the strongest absorption falls back to 0.00 per μm, at 3.69 eV.", "Up to 10 eV, the mean ε₂, smoothed by 0.1 eV, has peaks of 1.5 at 6.1 eV, 3.7 at 6.8 eV and 4.3 at 7.5 eV.", "Sunlight (AM1.5G) offers 2.7 mA/cm² above the band gap of 2.85 eV, of which a film 500 nm thick on a mirror, with no reflection at its front, absorbs 1.2 by direct transitions. With only the radiative loss of a perfect absorber with that gap, a film's efficiency would be 2.8%. That is as uncertain as the absorption near the edge.", "The shift exceeds the gap that it corrects, so the strength of the absorption near the edge is uncertain. Where that absorption is strong, the index is uncertain too, even at long wavelengths. In a magnet one shift for all transitions is crude, and those within an ion's own shell, which colour many such crystals, are missing.", "A weaker band lies below the main absorption, and the onset at 1 per μm may be either's.", "The remaining notes are on the crystal's structure and ground state.", "The magnetic order is undecided, since the lowest states are too close to rank with confidence.", "The gap depends on the order: in r²SCAN and on the same k-points, another state, with opposed spins and no net moment, has a gap that is 0.05 eV wider.", "Without a U, the gap in r²SCAN of a compound with moments on an open d shell can be several times too narrow."]}, "run_times": {"this_property": ["HSE06 single point with band energies (10 atoms, 60 k-points, bands at 4 k-points, spin-polarised): 10 s on 16 vCPUs (AMD EPYC).", "r²SCAN single point with independent-particle optics (10 atoms, 384 k-points, 59 bands, k·p interpolation between the k-points, spin-polarised): 46 s on 4 vCPUs (AMD EPYC).", "r²SCAN single point with independent-particle optics (10 atoms, 384 k-points, 1 k-point for the optics, 19 empty bands, spin-polarised): 26 s on 4 vCPUs (AMD EPYC).", "Together these used 7.5 vCPU-minutes."]}}